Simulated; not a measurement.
{"formula": "C22H24N2O6S", "space_group": "P1", "property": "band gap under pressure", "method": {"name": "r²SCAN+rVV10, from cells of slightly less and more volume with the shape and atoms relaxed, at 0 K", "program": "dft", "known_error": "In our tests of r²SCAN on nine mostly stiff crystals without moments, the gap's dE/d ln V was on average 1.0 eV from the measured one and its dE/dP 7 meV per GPa, though a soft crystal's error per GPa can be many times that."}, "notes": ["Its molecules, chains or layers are only weakly bound to one another, so the modulus, and any slope per GPa, is rough.", "The remaining notes are on the crystal's structure and ground state.", "In a crystal of molecules, the gap in r²SCAN+rVV10 was typically 35 to 45% narrower than by G₀W₀ in our tests."], "structure": {"cell": {"a": 7.707, "b": 7.958, "c": 8.722, "alpha": 103.64, "beta": 93.78, "gamma": 91.35}, "sites": [["C", "1a", 0, 0, 0], ["C", "1a", 0.0033, 0.1951, 0.0122], ["C", "1a", 0.0655, 0.8718, 0.2116], ["C", "1a", 0.1354, 0.9489, 0.1089], ["C", "1a", 0.1529, 0.8125, 0.3419], ["C", "1a", 0.157, 0.4648, 0.9892], ["C", "1a", 0.1725, 0.27, 0.9679], ["C", "1a", 0.2188, 0.1838, 0.8008], ["C", "1a", 0.3625, 0.4599, 0.4799], ["C", "1a", 0.3906, 0.2846, 0.4241], ["C", "1a", 0.4191, 0.7723, 0.4758], ["C", "1a", 0.4424, 0.5822, 0.414], ["C", "1a", 0.4991, 0.2305, 0.3022], ["C", "1a", 0.548, 0.5265, 0.2891], ["C", "1a", 0.5769, 0.3519, 0.2336], ["C", "1a", 0.6563, 0.5261, 0.8439], ["C", "1a", 0.697, 0.3696, 0.7474], ["C", "1a", 0.7115, 0.6802, 0.8089], ["C", "1a", 0.7959, 0.3728, 0.6207], ["C", "1a", 0.8081, 0.6809, 0.6792], ["C", "1a", 0.8524, 0.5246, 0.5843], ["C", "1a", 0.8728, 0.8453, 0.1816], ["H", "1a", 0.0142, 0.9309, 0.8769], ["H", "1a", 0.0546, 0.4934, 0.9069], ["H", "1a", 0.1117, 0.1894, 0.7135], ["H", "1a", 0.1243, 0.5243, 0.1094], ["H", "1a", 0.2498, 0.0482, 0.7882], ["H", "1a", 0.2727, 0.9754, 0.1039], ["H", "1a", 0.2785, 0.2503, 0.0511], ["H", "1a", 0.2783, 0.5275, 0.9693], ["H", "1a", 0.2779, 0.5023, 0.5752], ["H", "1a", 0.333, 0.2494, 0.7701], ["H", "1a", 0.3279, 0.1897, 0.4754], ["H", "1a", 0.3495, 0.7977, 0.5832], ["H", "1a", 0.5431, 0.8457, 0.4985], ["H", "1a", 0.5219, 0.0939, 0.26], ["H", "1a", 0.5789, 0.5297, 0.9437], ["H", "1a", 0.6075, 0.6225, 0.2369], ["H", "1a", 0.6605, 0.3091, 0.1377], ["H", "1a", 0.6544, 0.2472, 0.7687], ["H", "1a", 0.8029, 0.8979, 0.286], ["H", "1a", 0.8372, 0.7066, 0.14], ["H", "1a", 0.8451, 0.8008, 0.6492], ["H", "1a", 0.8945, 0.2215, 0.9354], ["H", "1a", 0.9274, 0.5215, 0.4835], ["H", "1a", 0.9798, 0.2593, 0.1342], ["O", "1a", 0.0748, 0.7413, 0.4273], ["O", "1a", 0.3254, 0.8448, 0.3576], ["O", "1a", 0.5287, 0.8414, 0.0317], ["O", "1a", 0.6408, 0.0034, 0.843], ["O", "1a", 0.7813, 0.0747, 0.5463], ["O", "1a", 0.9428, 0.2117, 0.4176], ["N", "1a", 0.8361, 0.9396, 0.0568], ["N", "1a", 0.8429, 0.2081, 0.5204], ["S", "1a", 0.6639, 0.8786, 0.937]], "relaxed_in": "r²SCAN+rVV10", "starting_structure": "a measured one from the Crystallography Open Database"}, "values": {"gap_slope_with_pressure_meV_per_GPa": -105, "gap_slope_with_log_volume_eV": 1.21, "least_direct_gap_slope_with_log_volume_eV": 1.14, "hydrostatic_bulk_modulus_GPa": 11.5}, "ground_state": {"method": "r²SCAN+rVV10", "program": "dft", "energy_above_hull_meV_per_atom": 270, "band_gap_eV": 2.44, "magnetic_order": "none"}, "notes_on_the_results": {"notes": ["With 2% less and more volume (steps of 0.02 in ln V), and the shape and atoms relaxed, the pressure changes by +0.25 and −0.21 GPa, which is a bulk modulus of 11.5 GPa. Each 1% of volume changes a by 0.33%, b by 0.16% and c by 0.53%, and the angles too.", "The r²SCAN+rVV10 gap changes by −25 meV when squeezed and by +23 meV when stretched, so dE/d ln V is 1.21 eV and dE/dP is −105.4 meV per GPa.", "The least direct gap changes by −24 meV when squeezed and by +22 meV when stretched, so its dE/d ln V is 1.14 eV and its dE/dP is −99.3 meV per GPa."]}, "run_times": {"this_property": ["r²SCAN+rVV10 relaxation in a fixed cell, 11 runs (55 atoms, 90 k-points): from 51 s (1 step) to 6.1 min (10 steps) on 16 vCPUs, summing to 32 min.", "r²SCAN+rVV10 single point with band energies, 3 runs (55 atoms): from 30 s (3×3×3 k-mesh, bands at 58 k-points) to 38 s (18 k-points, bands at 58 k-points) on 16 vCPUs (Intel Xeon), summing to 1.8 min.", "Together these used 9.1 vCPU-hours."]}}